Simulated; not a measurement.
{"formula": "La2AlSn", "space_group": "P2_1/m", "property": "Bader charges", "method": {"name": "r²SCAN, with Bader's analysis of the density", "program": "our DFT code", "known_error": "In our tests on over 100 crystals, our DFT code's and VASP's mean charges of an element differed by 0.01 e in the median, and by about 0.3 e at most, in perchlorates, where our DFT code's match a calculation with all the electrons."}, "notes": ["A Bader charge is not an oxidation state: in a salt it's usually smaller, and in an alloy it also counts how the atoms share the space.", "Our own script averages the atoms' charges, and gives any maximum of the density on a bond between two like atoms of a non-metal or metalloid to those atoms.", "Electrons between the atoms, as in an electride, count as an atom's unless the density has a maximum there.", "The values leave out spin–orbit coupling.", "The remaining notes are on the crystal's structure and ground state.", "r²SCAN can give a metal moments that are too large, or that the real one lacks, and can choose the wrong order."], "caution": "The crystal's structure or ground state is in some doubt; see the notes after the results.", "values": {"mean_charges_e": {"La": 1.27, "Al": -0.66, "Sn": -1.87}, "mean_basin_volumes_Å3": {"La": 27.6, "Al": 29.1, "Sn": 40.2}}, "structure": {"cell": {"a": 6.404, "b": 4.394, "c": 9.293, "beta": 107.84}, "sites": [["La", "2e", 0.2046, 0.25, 0.4266], ["La", "2e", 0.7168, 0.25, 0.9329], ["Al", "2e", 0.1424, 0.25, 0.7858], ["Sn", "2e", 0.6381, 0.25, 0.2871]], "relaxed_in": "r²SCAN", "starting_structure": "a calculated one from the Alexandria database"}, "ground_state": {"method": "r²SCAN", "program": "our DFT code", "energy_above_hull_meV_per_atom": 36, "magnetic_order": "ferromagnetic", "kind_of_order_is_decided_in_this_method": false}, "notes_on_the_results": {"notes": ["The remaining notes are on the crystal's structure and ground state.", "The magnetic order is undecided, since the lowest states are too close to rank with confidence."]}, "run_times": {"this_property": ["Our DFT code, r²SCAN single point with Bader charges (8 atoms, 360 k-points, spin-polarised): 52 s on 16 vCPUs (AMD EPYC)."]}}